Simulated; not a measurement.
{"formula": "YZn3As3", "space_group": "P6_3/mmc", "property": "spin–orbit splittings at the band edges", "method": {"name": "r²SCAN with spin–orbit coupling", "program": "dft", "known_error": "In our tests on 11 semiconductors with no atom heavier than tellurium, r²SCAN's split-off energies were typically 5% under the measured ones (in Carrier and Wei, arXiv:cond-mat/0403409), while its gaps are usually too narrow, and its spin splittings have had only one test against measurement (Sakano et al., arXiv:1205.3005)."}, "notes": ["The bands, and so the gap, were made self-consistent with spin–orbit coupling, with no atom moved.", "The crystal has an inversion, which with time reversal keeps every level twofold, so no band's spins are split."], "caution": "The crystal's structure or ground state is in some doubt; see the notes after the results.", "values": {"r²SCAN_gap_without_the_coupling_eV": 0.41, "r²SCAN_gap_with_the_coupling_eV": 0.32, "valence_top_at": "Γ", "conduction_bottom_at": "M", "valence_spin_splitting_meV": 0, "valence_spin_splitting_coefficient_α_eV_Å": 0, "conduction_spin_splitting_meV": 0, "conduction_spin_splitting_coefficient_α_eV_Å": 0}, "structure": {"cell": {"a": 4.11, "c": 20.412}, "sites": [["Y", "2a", 0, 0, 0], ["Zn", "2c", "1/3", "2/3", 0.25], ["Zn", "4f", "1/3", "2/3", 0.6283], ["As", "2d", "1/3", "2/3", 0.75], ["As", "4f", "1/3", "2/3", 0.0841]], "relaxed_in": "r²SCAN", "starting_structure": "a calculated one, made by putting other elements into a structure from the Materials Project or the Crystallography Open Database and relaxing it with the learned potential PET-OMat"}, "ground_state": {"method": "r²SCAN", "program": "dft", "energy_above_hull_meV_per_atom": 0, "magnetic_order": "none"}, "notes_on_the_results": {"notes": ["Without the coupling, neither edge is a threefold level that lies clear of the other bands, so no split-off energy is given.", "The remaining notes are on the crystal's structure and ground state.", "Only estimates put some other structures of this formula higher, so one may still be lower. They rest partly on a stored DFT result in the DFT code's r²SCAN+rVV10, shifted by a fit to the scale of the DFT code's r²SCAN, and partly on a structure that a learned potential relaxed, and DFT didn't.", "In r²SCAN, a gap as narrow as this crystal's is often half the real one, or less."]}, "run_times": {"this_property": ["r²SCAN+SOC single point with band energies (14 atoms, 98 k-points, with a search for the band edges over many further k-points): 19 s on 16 vCPUs (AMD EPYC)."]}}